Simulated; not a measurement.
{"formula": "Ca2Au2Sb", "space_group": "Immm", "property": "optical response and colour of a metal", "method": {"name": "r²SCAN+rVV10", "program": "dft", "known_error": "In our tests on 21 metals, its reflectance near 633 nm missed the measured one by 4 percentage points in the median, but by 19 to 28 in copper, TiN and AuAl₂, and in an earlier test by 38 in VN."}, "notes": ["The spectrum is that of independent particles, without local fields or spin–orbit coupling. The free electrons' damping isn't calculated, but taken as 0.1 eV. The transitions between bands are smeared by 0.1 eV, and their lifetimes, which would smooth peaks and dips, are left out.", "A reflectance is a flat surface's at normal incidence, and the colour is that of its mirror reflection in daylight. They and ε are means over polarisations. The film is free-standing and has that mean ε, and the sunlight is AM1.5G. The sphere is far smaller than the wavelength, and a value for a range is a mean over photon energy.", "r²SCAN+rVV10 puts the filled d bands of Au too high, so any transitions from them begin too low, in a true metal by some tenths of an eV.", "The lowest plasmon is taken as the first energy at which ε₁ rises through zero with an ε₂ under 2, or under 5 if that zero is sharp. The strongest peak of energy loss can lie far higher. Over 8 eV ε₁ often grazes zero, so the plasmon can be many eV wide, and another zero could have counted. Its energy hasn't been tested against measurement."], "structure": {"cell": {"a": 4.387, "b": 6.654, "c": 8.323}, "sites": [["Ca", "4i", 0, 0, 0.2896], ["Au", "4g", 0, 0.2948, 0], ["Sb", "2b", 0, 0.5, 0.5]], "relaxed_in": "r²SCAN+rVV10", "starting_structure": "a calculated one from the Alexandria database"}, "values": {"unscreened_plasma_energy_of_free_electrons_eV": 4.68, "least_unscreened_plasma_energy_over_polarisations_eV": 3.32, "polarisation_of_plasmon_and_onset": "along b", "lowest_plasmon_eV": 11.25, "interband_onset_eV": null, "reflectance_percent": {"450 nm": 55, "550 nm": 56, "633 nm": 50, "650 nm": 51}, "permittivity_at_633_nm": {"ε1": 3.4, "ε2": 18}, "interband_ε2": {"0.5 eV": 9.4, "0.75 eV": 10, "1 eV": 15, "1.25 eV": 14, "1.5 eV": 17, "2 eV": 18, "3 eV": 8.8, "5 eV": 6.3}, "colour_CIELAB": {"L*": 79, "a*": -6, "b*": 0, "C*": 6}, "sunlight_absorbed_by_an_opaque_piece_percent": 46, "daylight_through_a_10_nm_film_percent": 22, "width_of_hyperbolic_range_eV": 0.0, "absorption_of_a_small_sphere_in_water_um2_per_um3": {"400 to 700 nm": 17, "700 to 1350 nm": 6.4}, "mean_interband_ε2_from_800_to_2500_nm": 13}, "ground_state": {"method": "r²SCAN+rVV10", "program": "dft", "energy_above_hull_meV_per_atom": 87, "magnetic_order": "none"}, "notes_on_the_results": {"notes": ["The free electrons' plasma energy is 4.68 eV (4.6 along a, 5.8 along b and 3.3 along c). The plasmon is given for light polarised along b, where the crystal conducts best. That polarisation's ε₁ first rises through zero at 1.39 eV, but with an ε₂ of 23 that is too damped to count as a plasmon. The lowest zero that is sharp, or has little loss, is the plasmon at 11.25 eV.", "Up to 8 eV, the mean ε₂ of the transitions between bands has local peaks of 23 at 2.2 eV and 6.7 at 5.8 eV. For light polarised along b, the ε₂ of the transitions between bands is already over 1 at 0.3 eV, the lowest energy that is looked at, so no onset is given. A clear window, in which it stays under 1 just above the plasmon, is looked for only where the plasmon lies under 5 eV.", "At 633 nm, by axis, ε is 2.0 + 16i along a, −3.6 + 22i along b and 12 + 16i along c. Depending on the polarisation, it reflects 48% along a, 58% along b and 44% along c, a contrast of 14 points.", "Between 0.5 and 5 eV, a small sphere of it in water absorbs with its most prominent peak at 4.18 eV, where its cross-section for each volume is 74 μm² per μm³ and ε is −3.4 + 3.6i for the polarisation that absorbs most. The sphere's plasmon needs ε₁ near −3.5 and a small ε₂.", "From 2.67 eV to 5.86 eV, ε₁ is negative for one polarisation and positive for another, and that is the widest of several such stretches. But to count as hyperbolic it has to be larger in size than ε₂ in both, and no such range is 0.05 eV wide. Within that stretch it comes nearest at 4.32 eV, where ε is 0.29 + 5.7i along a, −2.6 + 3.6i along b and 2.9 + 3.9i along c."]}, "run_times": {"this_property": ["r²SCAN+rVV10 single point with independent-particle optics (5 atoms, 576 k-points, 288-point k-mesh for the optics, 83 bands, k·p interpolation between the k-points): 39 s on 4 vCPUs (Intel Xeon)."]}}